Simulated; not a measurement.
{"film": "amorphous In–Ga–Zn oxide (In:Ga:Zn = 1:2:1)", "defect": "none", "method": "Plane-wave PAW DFT in VASP 6.6.1, with the potentials In_d, Ga_d_GW, Zn, O and H, at 450 eV, in a periodic amorphous cell of about 72 metal atoms, made self-consistent at the one k-point (¼, ¼, ¼). Each run begins with a rough one in PBEsol, which in a charged cell gives a BRMIX warning, as it starts from neutral atoms. Every run is a single point at a structure that r²SCAN relaxed in our DFT code, in a cell that a learned potential had quenched. r²SCAN and LAK are meta-GGAs, and HSE06 is a screened hybrid. A quadrupole coupling, as NMR sees it, is C_Q = eQV_zz/h, where V_zz is the largest principal value in size of the electric field gradient at the nucleus, with the atoms at rest and no spin. η is that tensor's asymmetry, from 0 to 1, and near 1 the sign of C_Q means little. Q is 2.85783 for ²H, −25.58 for ¹⁷O, 772 for ¹¹⁵In, 107 for ⁷¹Ga and 122 for ⁶⁷Zn, in mb (Pyykkö, Mol. Phys. 116, 1328, 2018), the last good to 8%. The cores are frozen, so their polarisation is left out. Semicore r²SCAN frees the s and p shells under the metals' d shells, with their _sv_GW potentials at 520 eV. In, Ga and Zn count as bonded to O within 2.65, 2.35 and 2.5 Å, and to H within 2.45, 2.2 and 2.25, and H to O within 1.3.", "film's_making": "The film is modelled by 8 cubic, periodic and stoichiometric cells of 171 atoms, with no surface and no hydrogen of their own. A learned potential cooled each from a melt, at 10 K/ps from 1,900 to 700 K, at no pressure. r²SCAN relaxed the cells to zero pressure, though a cube keeps a shear stress of about 1 GPa, and aged them: it put a vacancy (neutral, and +2) or a proton at each O, or a hydride beside each metal atom, relaxed, undid that and relaxed again, and kept any form that was over 0.04 eV lower with no O–O or metal–metal bond. A wider search can still find lower ones. A sputtered or ALD film isn't made so, and its structure may differ.", "known_errors": "Against PySCF's r²SCAN with all electrons in 11 small molecules, the gradients at In, Ga and Zn were on average 10 to 12% too small with the usual potentials, and 2 to 4% with semicore ones, which free the next s and p shells. With either they were about 4% too small at O, and 3% too large at H. In four cells of amorphous InGaZnO₄, semicore potentials raised In's by 10%, Ga's by 9% and Zn's by 4%. No value here is corrected for that. In five defects' cells with the usual potentials, a cutoff of 600 eV or four k-points moved an element's in r²SCAN by under 1% on average. No larger cell was tried, and no second code has repeated a film.", "lab_check": "Against seven measured couplings of Zn, Ga and O in crystalline oxides and hydroxides, r²SCAN's median miss was 20%, which misses our bar of 15%, LAK's 20% and HSE06's 18%. r²SCAN's were 20 to 26% too small at three Ga, 43% at the one Zn, and up to 17% too large at three O. With semicore potentials, which we tried afterwards, its median miss was 18%. We found none at In or H, or in a film.", "summary_of": "Quadrupole couplings", "density_g/cm³": 5.66, "cells": 8, "the mean size of ¹¹⁵In's C_Q over a cell's atoms, in MHz": {"values": 8, "mean": {"r²SCAN": 212, "LAK": 210, "HSE06": 223, "semicore r²SCAN": 230}, "standard_deviation": {"r²SCAN": 16, "LAK": 16, "HSE06": 17, "semicore r²SCAN": 18}, "least": {"r²SCAN": 195, "LAK": 193, "HSE06": 205, "semicore r²SCAN": 210}, "most": {"r²SCAN": 240, "LAK": 238, "HSE06": 252, "semicore r²SCAN": 261}}, "the mean size of ¹⁷O's C_Q over a cell's atoms, in MHz": {"values": 8, "mean": {"r²SCAN": 4.13, "LAK": 3.87, "HSE06": 4.29, "semicore r²SCAN": 4.13}, "standard_deviation": {"r²SCAN": 0.16, "LAK": 0.14, "HSE06": 0.16, "semicore r²SCAN": 0.16}, "least": {"r²SCAN": 3.94, "LAK": 3.69, "HSE06": 4.1, "semicore r²SCAN": 3.94}, "most": {"r²SCAN": 4.35, "LAK": 4.07, "HSE06": 4.52, "semicore r²SCAN": 4.36}}, "the mean size of ⁶⁷Zn's C_Q over a cell's atoms, in MHz": {"values": 8, "mean": {"r²SCAN": 22.7, "LAK": 23.0, "HSE06": 23.2, "semicore r²SCAN": 23.4}, "standard_deviation": {"r²SCAN": 2.6, "LAK": 2.7, "HSE06": 2.7, "semicore r²SCAN": 2.8}, "least": {"r²SCAN": 17.9, "LAK": 18.2, "HSE06": 18.4, "semicore r²SCAN": 18.4}, "most": {"r²SCAN": 26.5, "LAK": 27.0, "HSE06": 27.0, "semicore r²SCAN": 27.6}}, "the mean size of ⁷¹Ga's C_Q over a cell's atoms, in MHz": {"values": 8, "mean": {"r²SCAN": 16.3, "LAK": 16.4, "HSE06": 16.9, "semicore r²SCAN": 17.8}, "standard_deviation": {"r²SCAN": 1.2, "LAK": 1.2, "HSE06": 1.2, "semicore r²SCAN": 1.3}, "least": {"r²SCAN": 14.3, "LAK": 14.4, "HSE06": 14.9, "semicore r²SCAN": 15.6}, "most": {"r²SCAN": 17.6, "LAK": 17.7, "HSE06": 18.3, "semicore r²SCAN": 19.2}}}